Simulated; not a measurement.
{"formula": "RbPb2Ta3O10", "space_group": "P4/mmm", "property": "Bader charges", "method": {"name": "r²SCAN, with Bader's analysis of the density", "program": "our DFT code", "known_error": "In our tests on over 100 crystals, our DFT code's and VASP's mean charges of an element differed by 0.01 e in the median, and by about 0.3 e at most, in perchlorates, where our DFT code's match a calculation with all the electrons."}, "notes": ["Sites are numbered by element in the order of the structure's list, and are given only where an element's atoms differ by 0.05 e or more.", "A Bader charge is not an oxidation state: in a salt it's usually smaller, and in an alloy it also counts how the atoms share the space.", "Our own script averages the atoms' charges, and gives any maximum of the density on a bond between two like atoms of a non-metal or metalloid to those atoms.", "The values leave out spin–orbit coupling.", "The remaining notes are on the crystal's structure and ground state.", "The gap in r²SCAN is typically 20 to 30% too narrow, by our tests."], "structure": {"cell": {"a": 3.941, "c": 15.345}, "sites": [["Rb", "1a", 0, 0, 0], ["Pb", "2g", 0, 0, 0.3529], ["Ta", "1d", 0.5, 0.5, 0.5], ["Ta", "2h", 0.5, 0.5, 0.2137], ["O", "2e", 0, 0.5, 0.5], ["O", "2h", 0.5, 0.5, 0.0984], ["O", "2h", 0.5, 0.5, 0.3708], ["O", "4i", 0, 0.5, 0.2384]], "relaxed_in": "r²SCAN", "starting_structure": "a calculated one, made by putting other elements into a structure from the Materials Project or the Crystallography Open Database and relaxing it with the learned potential PET-OMat"}, "values": {"mean_charges_e": {"Rb": 0.91, "Pb": 1.46, "Ta": 2.98, "O": -1.28}, "charges_of_unlike_sites_e": {"Ta1": 3.03, "Ta2": 2.96, "O1": -1.31, "O2": -1.14, "O3": -1.32, "O4": -1.31}, "mean_basin_volumes_Å3": {"Rb": 28.5, "Pb": 18.9, "Ta": 9.3, "O": 14.4}}, "ground_state": {"method": "r²SCAN", "program": "our DFT code", "energy_above_hull_meV_per_atom": 26, "magnetic_order": "none"}, "run_times": {"this_property": ["Our DFT code, r²SCAN single point with Bader charges (16 atoms, 196 k-points): 23 s on 4 vCPUs (Intel Xeon)."]}}